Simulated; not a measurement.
{"formula": "MgZrIn2", "space_group": "P4/mmm", "property": "electric field gradients and quadrupole couplings", "method": {"name": "r²SCAN", "program": "dft", "known_error": "In our tests on 74 crystals, 83 quadrupole couplings of various elements lay typically 10% from the measured ones, and within 25% four times in five, though small ones can be far off."}, "notes": ["The gradients are for atoms at rest. Vzz is the tensor's principal value of largest size. A coupling is the size of eQVzz/h, for the isotope's tabulated quadrupole moment Q (Stone, IAEA, INDC(NDS)-0833, 2021).", "Spin–orbit coupling is left out, which can move the gradients at and beside In. In our tests it moved some heavy elements' by next to nothing, and Bi's in Bi₂Se₃ by over half."], "caution": "Some of these results are doubtful; see the notes after them.", "structure": {"cell": {"a": 4.457, "c": 4.319}, "sites": [["Mg", "1a", 0, 0, 0], ["Zr", "1c", 0.5, 0.5, 0], ["In", "2e", 0, 0.5, 0.5]], "relaxed_in": "r²SCAN", "starting_structure": "a calculated one from the Alexandria database"}, "values": {"sites": {"Mg": {"Vzz_1e21_V_per_m2": 1.49, "asymmetry": 0.0, "isotope": "25Mg", "quadrupole_coupling_size_MHz": 7.17, "highest_NQR_line_MHz": 2.15}, "Zr": {"Vzz_1e21_V_per_m2": 0.39, "asymmetry": 0.0, "isotope": "91Zr", "quadrupole_coupling_size_MHz": 1.65, "highest_NQR_line_MHz": 0.496}, "In": {"Vzz_1e21_V_per_m2": 13.4, "asymmetry": 0.76, "Vzz_axis": "at right angles to c", "isotope": "115In", "quadrupole_coupling_size_MHz": 250, "highest_NQR_line_MHz": 39.7}}}, "ground_state": {"method": "r²SCAN", "program": "dft", "energy_above_hull_meV_per_atom": 0, "magnetic_order": "none"}, "notes_on_the_results": {"notes": ["By Löwdin's projections, In's p orbital along the axis of Vzz holds 0.74 electrons, and the two across it 0.91 each on average. These counts move charge from anions to cations, so they compare only between sites with like neighbours, and to about 0.03 electron. In our tests an imbalance of under 0.2 electron followed the gradient poorly.", "At Mg and Zr, a coarser mesh of k-points may change the gradient by up to a quarter, or by 0.04 × 10²¹ V/m² where it is small."]}, "run_times": {"this_property": ["r²SCAN single point with electric field gradients (4 atoms, 11,492 k-points): 15 s on 16 vCPUs (AMD EPYC).", "r²SCAN single point with electric field gradients (4 atoms, 4,394 k-points): 23 s on 4 vCPUs (AMD EPYC).", "r²SCAN single point (4 atoms, 2,420 k-points): 18 s on 4 vCPUs (AMD EPYC).", "Together these used 6.7 vCPU-minutes."]}}